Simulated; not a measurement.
{"formula": "ZrVCr", "space_group": "Imma", "property": "optical response and colour of a metal", "method": {"name": "r²SCAN", "program": "dft", "known_error": "In our tests on 21 metals, its reflectance near 633 nm missed the measured one by 4 percentage points in the median, but by 19 to 28 in copper, TiN and AuAl₂, and in an earlier test by 38 in VN."}, "notes": ["The spectrum is that of independent particles, without local fields or spin–orbit coupling. The free electrons' damping isn't calculated, but taken as 0.1 eV. The transitions between bands are smeared by 0.1 eV, and their lifetimes, which would smooth peaks and dips, are left out.", "A reflectance is a flat surface's at normal incidence, and the colour is that of its mirror reflection in daylight. They and ε are means over polarisations. The film is free-standing and has that mean ε, and the sunlight is AM1.5G. The sphere is far smaller than the wavelength, and a value for a range is a mean over photon energy.", "These are the figures of the magnetic order that is given, and can change much with that order. The plasma energy and colour can be far off if the moments are false. Its magnetic order, with its orbitals, has less symmetry than the structure, and so adds to any difference between polarisations. Domains, or warmth, would average that part out.", "The lowest plasmon is taken as the first energy at which ε₁ rises through zero with an ε₂ under 2, or under 5 if that zero is sharp. The strongest peak of energy loss can lie far higher. Over 8 eV ε₁ often grazes zero, so the plasmon can be many eV wide, and another zero could have counted. Its energy hasn't been tested against measurement.", "The remaining notes are on the crystal's structure and ground state.", "r²SCAN puts the magnetic metals Cr, Fe and Co too low in energy beside many of their compounds, so one that has been made can seem unstable, most of all where that element is among its competing phases.", "r²SCAN can give a metal moments that are too large, or that the real one lacks, and can choose the wrong order."], "caution": "The crystal's structure or ground state is in some doubt; see the notes after the results.", "values": {"unscreened_plasma_energy_of_free_electrons_eV": 3.04, "polarisation_of_plasmon_and_onset": "none, as they are those of the mean ε", "lowest_plasmon_eV": 9.55, "interband_onset_eV": null, "reflectance_percent": {"450 nm": 57, "550 nm": 59, "633 nm": 65, "650 nm": 65}, "permittivity_at_633_nm": {"ε1": -7.6, "ε2": 30}, "interband_ε2": {"0.5 eV": 76, "0.75 eV": 46, "1 eV": 39, "1.25 eV": 42, "1.5 eV": 42, "2 eV": 28, "3 eV": 19, "5 eV": 9.6}, "plasmonic_quality_−ε1/ε2_at_633_nm": 0.26, "colour_CIELAB": {"L*": 82, "a*": 4, "b*": 3, "C*": 5}, "sunlight_absorbed_by_an_opaque_piece_percent": 38, "daylight_through_a_10_nm_film_percent": 18, "width_of_hyperbolic_range_eV": null, "absorption_of_a_small_sphere_in_water_um2_per_um3": {"400 to 700 nm": 12, "700 to 1350 nm": 3.3}, "mean_interband_ε2_from_800_to_2500_nm": 46}, "structure": {"cell": {"a": 5.102, "b": 5.178, "c": 7.487}, "sites": [["Zr", "4e", 0, 0.25, 0.6259], ["V", "4a", 0, 0, 0], ["Cr", "4c", 0.25, 0.25, 0.25]], "relaxed_in": "r²SCAN", "starting_structure": "a calculated one from the Alexandria database"}, "ground_state": {"method": "r²SCAN", "program": "dft", "energy_above_hull_meV_per_atom": 66, "magnetic_order": "antiferromagnetic"}, "notes_on_the_results": {"notes": ["The free electrons' plasma energy is 3.04 eV (3.1 along a, 3.2 along b and 2.9 along c). The mean ε₁ first rises through zero at 0.81 eV, but with an ε₂ of 45 that is too damped to count as a plasmon. The lowest zero that is sharp, or has little loss, is the plasmon at 9.55 eV.", "The mean ε₂ of the transitions between bands is already over 1 at 0.3 eV, the lowest energy that is looked at, so no onset is given. A clear window, in which it stays under 1 just above the plasmon, is looked for only where the plasmon lies under 5 eV.", "The absorption of a small sphere of it in water has no strong, clear peak between 0.5 and 5 eV, but rises to 54 μm² per μm³ by 5 eV. The sphere's plasmon needs ε₁ near −3.5 and a small ε₂.", "From 0.70 eV to 0.94 eV, ε₁ is negative for one polarisation and positive for another, and that is the widest of several such stretches. But to count as hyperbolic it has to be larger in size than ε₂ in both, and no such range is 0.05 eV wide. Within that stretch it comes nearest at 0.82 eV, where ε is −7.0 + 43i along a, 1.2 + 45i along b and 8.2 + 44i along c.", "The order of its spins splits polarisations that the structure makes alike, so its contrast between polarisations and any hyperbolic range may owe something to that order, and aren't given as values.", "The remaining notes are on the crystal's structure and ground state.", "In its magnetic order, a distortion strains the crystal by up to 0.2%, which is averaged out in the structure that is given."]}, "run_times": {"this_property": ["r²SCAN single point with independent-particle optics (6 atoms, 10×10×10 k-mesh, 101 bands, k·p interpolation between the k-points, spin-polarised): 2.2 min on 16 vCPUs (AMD EPYC)."]}}